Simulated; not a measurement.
{"formula": "YInTe2", "space_group": "P3m1", "property": "relaxed structure and formation energy", "method": {"name": "r²SCAN+rVV10", "program": "dft"}, "notes": ["A learned potential took the relaxation's first steps, and DFT finished it. No distortion of lower symmetry was looked for, except any that an order of spins or orbitals brings, so the crystal may be unstable against one.", "The values with spin–orbit coupling rest on a further run, with no atom moved. All the others leave it out.", "The hull is built from a list of measured and predicted phases of these elements, in the same method. Most of those were relaxed by a learned potential and then loosely by DFT, which in a few left the potential's cell as it was.", "In our tests the cohesive energies of 22 transition metals missed by 0.4 eV per atom on average, and a compound carries its elements' errors in proportion.", "A label such as Te1 counts that element's sites, in the structure's order.", "The formation energy is relative to hcp Y (ferromagnetic in r²SCAN+rVV10, unlike the real metal; the moments lower that metal by about 40 meV per Y atom), fcc In and trigonal Te.", "Without spin–orbit coupling, a narrow gap in r²SCAN+rVV10 of a compound of Sb, Te, Hg or Tl can be too wide as well as too narrow.", "With spin–orbit coupling a gap in r²SCAN+rVV10 is usually too narrow, so it needn't be nearer the real one than the gap without."], "values": {"formation_energy_eV_per_atom": -1.043, "energy_above_hull_meV_per_atom": 120, "cohesive_energy_eV_per_atom": 4.04, "band_gap_eV": 0.74, "gap_is_direct": false, "least_direct_gap_eV": 1.77, "density_g_per_cm3": 5.12, "volume_Å3_per_atom": 37.22, "magnetic_order": "none", "formation_energy_with_spin_orbit_eV_per_atom": -1.033, "band_gap_with_spin_orbit_eV": 0.57, "least_direct_gap_with_spin_orbit_eV": 1.6, "dimensions_of_bonding": 3, "is_polar": true, "nearest_neighbours_Å": {"Y–Te": 3.01, "In–Te": 3.23}, "neighbours": {"Y": "6 Te (3 at 3.01 and 3 at 3.16 Å) [YTe₆ octahedron]", "In": "4 Te (3 at 3.23 and 1 at 3.45 Å) [InTe₄, with angles of 85 and 129°]", "Te1": "3 Y at 3.01 Å and 1 In at 3.45 Å", "Te2": "3 Y at 3.16 Å and 3 In at 3.23 Å"}, "lowest_mixture_of_other_formulas": [{"formula": "Y2Te3", "space_group": "Fddd", "share_of_atoms": 0.625, "formation_energy_eV_per_atom": -1.685, "structure_is_from": "the Materials Project"}, {"formula": "In4Te3", "space_group": "Pnnm", "share_of_atoms": 0.292, "formation_energy_eV_per_atom": -0.377, "structure_is_from": "the Materials Project"}, {"formula": "In", "share_of_atoms": 0.083}], "energy_above_that_mixture_meV_per_atom": 120}, "structure": {"cell": {"a": 4.362, "c": 9.037}, "sites": [["Y", "1a", 0, 0, 0], ["In", "1b", "1/3", "2/3", 0.4353], ["Te", "1b", "1/3", "2/3", 0.8174], ["Te", "1c", "2/3", "1/3", 0.211]], "relaxed_in": "r²SCAN+rVV10", "before_relaxation": {"source": "a calculated one from the Alexandria database", "space_group": "P3m1", "cell": {"a": 4.421, "c": 9.09}, "sites": [["Y", "1a", 0, 0, 0], ["In", "1b", "1/3", "2/3", 0.4341], ["Te", "1b", "1/3", "2/3", 0.8192], ["Te", "1c", "2/3", "1/3", 0.2092]]}}, "notes_on_the_results": {"notes": ["Through its 6 Te, Y shares edges with 6 Y and 3 In, and corners with 6 In. Through its 4 Te, In shares edges with 3 Y, and corners with 6 Y and 6 In (In–Te–In 85°).", "Another structure of this formula, one built by analogy with a form of TlYTe₂, in space group R-3m, lies 102 meV per atom below the crystal. That structure has a formation energy of −1.144 eV per atom and 33.3 Å³ per atom, and is listed with 4 atoms in its primitive cell. On its own mesh of k-points, that structure's gap is 0.1 eV in r²SCAN+rVV10 (a full calculation, which looks between those k-points, may find it up to 1 eV narrower, or closed).", "No moments survive from a start with parallel spins.", "The band gap is indirect, from a point near k = (0.03, 0.03, 0.5) to L. The least direct gap lies at a point near k = (0.11, 0, 0.48). Here k is in the reciprocal axes of the conventional cell."], "on_the_method": {"known_error": "On compounds with a large volume per atom in our tests, it missed measured formation enthalpies by 0.06 eV per atom and volumes by 1.7% on average. Its competing phases and elements may have used any of our builds. Put on one zero, their energies agreed within 0.13 meV per atom in nine of ten, but about one magnetic run in fifty ended in another state."}}, "run_times": {"relaxation_and_ground_state": ["The learned potential PET-MAD, first guess at the structure, which DFT may not use (4 atoms): 8 s on 4 vCPUs (AMD EPYC).", "r²SCAN+rVV10 single point, 2 runs (4 atoms): 8 s (108 k-points) and 10 s (75 k-points, spin-polarised) on 4 vCPUs (Intel Xeon).", "r²SCAN+rVV10 relaxation, 2 runs (4 atoms): 14 s (75 k-points, 7 steps) and 34 s (300 k-points, 5 steps) on 4 vCPUs (Intel Xeon).", "r²SCAN+rVV10 single point with band energies, 3 runs (4 atoms, 196 k-points): from 10 s (bands at 12 k-points) to 32 s (bands at 113 k-points) on 4 vCPUs (Intel Xeon), summing to 65 s.", "r²SCAN+rVV10+SOC single point with band energies (4 atoms, 108 k-points, bands at 11 k-points): 19 s on 4 vCPUs (Intel Xeon).", "r²SCAN+rVV10+SOC single point with band energies (4 atoms, 108 k-points, with a search for the band edges over many further k-points): 8 s on 16 vCPUs (Intel Xeon).", "Together these used 13 vCPU-minutes."]}}